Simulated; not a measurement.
{"formula": "Cu2Hg0.25Mn0.75GeS4", "space_group": "Pmn2_1", "property": "random alloy", "of": {"alloy": "Cu2Hg1-xMnxGeS4", "x": 0.75}, "method": {"name": "r²SCAN on a special quasirandom cell of 128 atoms, at 0 K and without the entropy of mixing; the gap is HSE06's without spin–orbit coupling, from that cell's highest filled level to its lowest empty one", "program": "The DFT code, and icet 4.0 for the arrangement", "known_error": "We have no test on such alloys, and in our tests on seven alloys with a gap and no moments, whose interaction parameters were between 0 and 0.25 eV, those lay 0.03 eV from measured or fitted values on average, usually above."}, "notes": ["In our tests two codes' mixing energies differed by up to 1.3 meV per atom, which here would be 0.06 eV in the interaction parameter.", "Without a U, r²SCAN's gap in a compound with moments on an open d shell can be several times too narrow, or missing.", "r²SCAN can choose the wrong magnetic order for an end member, or give one to a crystal that really has none.", "Spin–orbit coupling is left out, which may narrow the gap.", "The cell holds only 4 Hg atoms, so it is a rough stand-in for a random alloy.", "The distances are means over each shared site's 4 nearest atoms."], "structure": {"cell": {"a": 7.599, "b": 6.489, "c": 6.241}, "sites": [["Cu", "4b", 0.2495, 0.1725, 0], [{"Hg": 0.25, "Mn": 0.75}, "2a", 0, 0.3412, 0.5039], ["Ge", "2a", 0, 0.6743, 0.006], ["S", "2a", 0, 0.3434, 0.1115], ["S", "2a", 0, 0.6921, 0.6458], ["S", "4b", 0.2364, 0.8415, 0.1345]], "relaxed_in": "r²SCAN", "starting_structure": "one between the relaxed Cu2HgGeS4 and Cu2MnGeS4, both begun in the structure of Cu2HgGeS4, which is a calculated one from the Materials Project"}, "values": {"band_gap_eV": null, "mixing_energy_meV_per_atom": 1.3, "interaction_parameter_eV_per_shared_site": 0.057, "formation_energy_eV_per_atom": -0.539, "net_spin_moment_μB_per_atom": 0.0, "mean_sizes_of_spin_moments_in_atomic_spheres_μB": {"Mn": 4.16}, "density_g_per_cm3": 4.53, "volume_Å3_per_atom": 19.23, "volume_above_vegards_law_percent": 0.0, "mean_nearest_neighbour_distances_Å": {"Hg–S": 2.55, "Mn–S": 2.42}}, "ground_state": {"method": "r²SCAN", "program": "dft", "energy_above_hull_meV_per_atom": 4}, "notes_on_the_results": {"notes": ["Its gap in HSE06 has no value. The magnetic cell is over our size limit for HSE06, of about 1370 valence electrons.", "The cell's spins were started in the antiferromagnetic order that was found for Cu2MnGeS4. No other start was tried, so a lower state may exist, and a real alloy's spins may be disordered. The mixing energy is taken from each end member's own lowest state, which for Cu2HgGeS4 has no moments.", "The structure is the supercell's average, in Cu2HgGeS4's symmetry, and the atoms lie up to 0.13 Å from its sites. A learned potential took the relaxation's first steps, and DFT finished it.", "The formation energy is relative to fcc Cu, antiferromagnetic δ-Mn (lower in r²SCAN than its usual form), solid Hg, diamond Ge and orthorhombic S₈.", "The MnS on the hull lies 45 meV per atom below its usual form, which is in space group Fm-3m (COD 9008675)."]}, "run_times": {"this_property": ["r²SCAN single point, 6 runs (16 atoms): from 15 s (36 k-points) to 59 s (36 k-points, spin-polarised) on 4 vCPUs, summing to 3.6 min.", "r²SCAN relaxation (16 atoms, 72 k-points, 5 steps): 27 s on 4 vCPUs (AMD EPYC 9R45).", "r²SCAN single point with band energies (16 atoms, 72 k-points, bands at 95 k-points): 21 s on 16 vCPUs (AMD EPYC).", "r²SCAN single point with band energies (16 atoms, 72 k-points, bands at 4 k-points): 24 s on 4 vCPUs (AMD EPYC).", "r²SCAN+SOC single point with band energies, 2 runs (16 atoms, 36 k-points): 22 s (with a search for the band edges over many further k-points) and 47 s (bands at 11 k-points) on 16 vCPUs.", "The learned potential PET-OMat, first guess at the structure, which DFT may not use (16 atoms): 7 s on 4 vCPUs (Intel Xeon).", "r²SCAN single point, 7 runs (16 atoms, spin-polarised): from 22 s (36 k-points, light settings) to 57 s (36 k-points) on 4 vCPUs (Intel Xeon), summing to 4.1 min.", "r²SCAN single point, 12 runs (spin-polarised): from 11 s (32 atoms, 24 k-points, light settings) to 10 min (128 atoms, 18 k-points) on 16 vCPUs, summing to 17 min.", "r²SCAN relaxation, 3 runs (spin-polarised): from 10 s (16 atoms, 36 k-points, 5 steps) to 15 min (128 atoms, 12 k-points, 4 steps) on 16 vCPUs, summing to 16 min.", "r²SCAN single point with band energies, 5 runs (spin-polarised): from 1.8 min (32 atoms, 80 k-points, bands at 11 k-points) to 45 min (128 atoms, 18 k-points, bands at 38 k-points) on 16 vCPUs (Intel Xeon), summing to 92 min.", "The learned potential PET-OMat, relaxations of the shaken end members, with the choice of their supercell (128 atoms): 58 s on 4 vCPUs (AMD EPYC).", "icet and the learned potential PET-OMat, search for a special quasirandom structure, and its relaxation to start DFT from (128 atoms): 37 s on 4 vCPUs (Intel Xeon).", "Together these used 34 vCPU-hours.", "Of these, the runs added for a random alloy's supercell (methods run: r²SCAN, a learned potential) used 34 vCPU-hours.", "A calculation may also rest on runs that weren't added for it.", "Its runs, timed or not, include those on its pure end members."]}}